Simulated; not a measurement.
{"formula": "Ca3MgGa3", "space_group": "Cmcm", "property": "optical response and colour of a metal", "method": {"name": "r²SCAN", "program": "dft", "known_error": "In our tests on 21 metals, its reflectance near 633 nm missed the measured one by 4 percentage points in the median, but by 19 to 28 in copper, TiN and AuAl₂, and in an earlier test by 38 in VN."}, "notes": ["The spectrum is that of independent particles, without local fields or spin–orbit coupling. The free electrons' damping isn't calculated, but taken as 0.1 eV. The transitions between bands are smeared by 0.1 eV, and their lifetimes, which would smooth peaks and dips, are left out.", "A reflectance is a flat surface's at normal incidence, and the colour is that of its mirror reflection in daylight. They and ε are means over polarisations. The film is free-standing and has that mean ε, and the sunlight is AM1.5G. The sphere is far smaller than the wavelength, and a value for a range is a mean over photon energy.", "The lowest plasmon is taken as the first energy at which ε₁ rises through zero with an ε₂ under 2, or under 5 if that zero is sharp. The strongest peak of energy loss can lie far higher. Over 8 eV ε₁ often grazes zero, so the plasmon can be many eV wide, and another zero could have counted. Its energy hasn't been tested against measurement."], "structure": {"cell": {"a": 4.521, "b": 11.071, "c": 14.325}, "sites": [["Ca", "4c", 0, 0.0068, 0.25], ["Ca", "8f", 0, 0.2879, 0.107], ["Mg", "4a", 0, 0, 0], ["Ga", "4c", 0, 0.7135, 0.25], ["Ga", "8f", 0, 0.4172, 0.5979]], "relaxed_in": "r²SCAN", "starting_structure": "a calculated one from the Alexandria database"}, "values": {"unscreened_plasma_energy_of_free_electrons_eV": 3.29, "least_unscreened_plasma_energy_over_polarisations_eV": 2.35, "polarisation_of_plasmon_and_onset": "along c", "lowest_plasmon_eV": 11.75, "interband_onset_eV": null, "reflectance_percent": {"450 nm": 53, "550 nm": 66, "633 nm": 67, "650 nm": 66}, "permittivity_at_633_nm": {"ε1": -11, "ε2": 15}, "interband_ε2": {"0.5 eV": 67, "0.75 eV": 48, "1 eV": 33, "1.25 eV": 27, "1.5 eV": 21, "2 eV": 14, "3 eV": 6.6, "5 eV": 5.1}, "plasmonic_quality_−ε1/ε2_at_633_nm": 0.7, "colour_CIELAB": {"L*": 85, "a*": -2, "b*": 11, "C*": 11}, "sunlight_absorbed_by_an_opaque_piece_percent": 35, "daylight_through_a_10_nm_film_percent": 37, "width_of_hyperbolic_range_eV": 0.0, "absorption_of_a_small_sphere_in_water_um2_per_um3": {"400 to 700 nm": 29, "700 to 1350 nm": 5.0}, "mean_interband_ε2_from_800_to_2500_nm": 36}, "ground_state": {"method": "r²SCAN", "program": "dft", "energy_above_hull_meV_per_atom": 40, "magnetic_order": "none"}, "notes_on_the_results": {"notes": ["The free electrons' plasma energy is 3.29 eV (3.3 along a, 2.3 along b and 4.0 along c). The plasmon is given for light polarised along c, where the crystal conducts best. With the transitions between bands, the lowest plasmon lies at 11.75 eV, where that polarisation's ε₁ rises through zero and ε₂, with the free electrons' part, is 0.19.", "For light polarised along c, the ε₂ of the transitions between bands is already over 1 at 0.3 eV, the lowest energy that is looked at, so no onset is given. A clear window, in which it stays under 1 just above the plasmon, is looked for only where the plasmon lies under 5 eV.", "At 633 nm, depending on the polarisation, it reflects 62% along a, 67% along b and 72% along c, a contrast of 9 points by the unrounded values.", "The absorption of a small sphere of it in water has no strong, clear peak between 0.5 and 5 eV, but rises to 84 μm² per μm³ by 5 eV. The sphere's plasmon needs ε₁ near −3.5 and a small ε₂.", "From 0.38 eV to 1.43 eV, ε₁ is negative for one polarisation and positive for another, and that is the widest of several such stretches. But to count as hyperbolic it has to be larger in size than ε₂ in both, and no such range is 0.05 eV wide. Within that stretch it comes nearest at 0.72 eV, where ε is −23 + 41i along a, 7.8 + 40i along b and −53 + 75i along c."]}, "run_times": {"this_property": ["r²SCAN single point with independent-particle optics (14 atoms, 160 k-points, 40-point k-mesh for the optics, 210 bands, k·p interpolation between the k-points): 4.3 min on 4 vCPUs (Intel Xeon)."]}}